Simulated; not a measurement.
{"formula": "ICl", "space_group": "P2_1/c", "property": "relaxed structure and ground state", "method": {"name": "PBE", "program": "dft", "in_general": "The crystal is relaxed with density functional theory in a plane-wave PAW code, using PBE, a GGA functional, with spin. DFT starts from a learned potential's guess (PET-MAD or PET-OMat) where that lies near the starting structure, and from the starting structure too where the guess goes far. A few collinear magnetic orders are tried wherever a moment survives, and the relaxation keeps the starting symmetry unless such an order lowers it. All this is at 0 K, for perfectly ordered crystals, without zero-point energy, spin–orbit coupling, a Hubbard U or long-range dispersion forces."}, "caution": "Some of these results are doubtful; see the notes after them.", "values": {"volume_Å3_per_atom": 49.77, "density_g_per_cm3": 2.71, "formation_energy_eV_per_atom": -0.191, "band_gap_eV": 1.98, "least_direct_gap_eV": 2.05, "magnetic_order": "none"}, "structure": {"cell": {"a": 12.322, "b": 5.791, "c": 11.91, "beta": 110.43}, "sites": [["I", "4e", 0.1996, 0.0988, 0.0909], ["I", "4e", 0.2885, 0.4757, 0.8473], ["Cl", "4e", 0.1239, 0.334, 0.36], ["Cl", "4e", 0.4368, 0.7503, 0.3473]], "relaxed_in": "PBE", "starting_structure": "a measured one from the Crystallography Open Database", "before_relaxation": {"space_group": "P2_1/c", "cell": {"a": 12.357, "b": 4.38, "c": 11.9, "beta": 117.45}, "sites": [["I", "4e", 0.179, 0.134, 0.091], ["I", "4e", 0.297, 0.632, 0.861], ["Cl", "4e", 0.084, 0.152, 0.378], ["Cl", "4e", 0.462, 0.642, 0.342]]}}, "measured": ["The calculation began from the structure of COD 9008992 (Wyckoff, Crystal Structures, volume 1, 1963)."], "notes_on_the_results": {"notes": ["Relaxed ICl: space group P2_1/c, 16 atoms in the primitive cell, 49.77 Å³ per atom, 2.71 g/cm³", "Neighbours: I1 has 1 Cl at 2.61 Å and 1 I at 2.89 Å (Cl–I–I 179°). I2 has 2 Cl at 2.42 and 2.75 Å and 1 I at 2.89 Å. Cl1 has 2 I at 2.61 and 2.75 Å (99° apart). Cl2 has 1 I at 2.42 Å.", "The strongest bonds, judged by their lengths, form chains, and the shortest contact between those is I–Cl at 4.22 Å.", "DFT ends in this structure both from the starting structure and from a learned potential's guess.", "Formation energy: −0.191 eV per atom, from solid I₂ (space group Cmce) and Cl₂ molecules.", "Magnetism: no moments survive from a start with parallel spins.", "Band gap (PBE): 1.98 eV, indirect, from the zone-boundary point k = (0.5, 0.5, 0) to a point near k = (0.49, 0, −0.37). The least direct gap is 2.05 eV, at the zone-boundary point k = (0.5, 0.5, 0). Here k is in the reciprocal axes of the conventional cell."], "on_the_method": {"caveats": ["Its layers, chains or molecules are all but unbound in this functional, so its volume probably depends on where the relaxation stopped."]}}, "run_times": {"this_calculation": ["PBE single point, 2 runs (16 atoms, spin-polarised): 11 s (18 k-points) and 12 s (24 k-points) on 4 vCPUs (AMD EPYC).", "PBE relaxation, 4 runs (16 atoms): from 8 s (12 k-points, 2 steps) to 69 s (18 k-points, 22 steps) on 4 vCPUs (AMD EPYC), summing to 1.9 min.", "PBE relaxation (16 atoms, 48 k-points, 2 steps): 7 s on 16 vCPUs (AMD EPYC).", "PBE single point with band energies, 2 runs (16 atoms, 12 k-points): 12 s (bands at 63 k-points) and 16 s (bands at 60 k-points) on 16 vCPUs (AMD EPYC).", "PBE single point with band energies (16 atoms, 12 k-points, bands at 19 k-points): 12 s on 4 vCPUs (AMD EPYC).", "Together these used 19 vCPU-minutes."]}}